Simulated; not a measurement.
{"series": "A free film of a compound in the phase rutile (P4₂/mnm) with (100) faces, 4 layers of cations thick, at its crystal's own lattice, bare", "what_changes": "the compound", "about": "These values are gathered from the members' own records, and the series may have further members that aren't given here. A pair of members is compared in the methods that have both. The methods disagree on it if two put it in opposite orders, each by more than any stated margin, and it's otherwise too close to tell if one is within that margin. Signs are counted likewise. A percentage is null where the mean size is within the margin. Agreement between methods doesn't show that they're right.", "quantities": [{"quantity": "the mean surface energy of its two faces, in J/m²", "methods_and_checks": ["Single points, in VASP unless another code is named, on r²SCAN+rVV10 structures that the learned potential PET-MAD searched, at 0 K with static nuclei. One-shot HSE06 is HSE06's energy and levels on r²SCAN+rVV10's orbitals, without self-consistency. r²SCAN+rVV10's bare surface energies, as means over Wulff shapes, against 17 measured on oxides, nearly all by calorimetry on powders: 28% off on average (our mark is 25%), and 7 are too large in size; the changes between them are 79% off (mark 50%), and 37 of 49 go the right way. This missed our marks. The measurements disagree too: monoclinic ZrO2 has 3.45 J/m² by its heat of solution (Radha et al., 2009), and 1.93 by that of adsorbing water (Drazin and Castro, 2015). r²SCAN+rVV10's shifts of the outer atoms, against 18 from diffraction on TiO2, Al2O3, MgO and ZnO: 64% off on average (our mark is 40%), and 12 are too large in size; 16 of 18 have the right sign. This missed our marks. A search with twice the effort, from another seed, found a lower form, by over 0.02 J/m², in 0 of 40 bare films that keep their phase. The largest gain was 0.00 J/m², or 0% of their mean surface energy. The records give the forms so found, but a film with no such start may have missed as much."], "members": [{"member": "SnO2", "r²SCAN+rVV10": 1.678, "r²SCAN": 1.454, "PBEsol": 1.27, "LDA": 1.535, "one-shot HSE06": 1.343, "HSE06": 1.326}, {"member": "GeO2", "r²SCAN+rVV10": 1.47, "r²SCAN": 1.193, "PBEsol": 1.033, "LDA": 1.37, "one-shot HSE06": 1.043, "HSE06": 1.036}], "agreement": {"margin": 0.02, "all methods": {"on_each_member's_sign": {"agree": 2, "disagree": 0}, "on_each_pair's_order": {"agree": 1, "disagree": 0}}, "r²SCAN against r²SCAN+rVV10": {"on_each_member's_sign": {"agree": 2, "disagree": 0}, "on_each_pair's_order": {"agree": 1, "disagree": 0}, "mean_difference": -0.25, "mean_absolute_difference_as_percent_of_the_mean_size": 15.9, "mean_absolute_difference_in_changes_between_members_as_percent_of_their_mean_size": 25.5}, "PBEsol against r²SCAN+rVV10": {"on_each_member's_sign": {"agree": 2, "disagree": 0}, "on_each_pair's_order": {"agree": 1, "disagree": 0}, "mean_difference": -0.422, "mean_absolute_difference_as_percent_of_the_mean_size": 26.8, "mean_absolute_difference_in_changes_between_members_as_percent_of_their_mean_size": 13.9}, "LDA against r²SCAN+rVV10": {"on_each_member's_sign": {"agree": 2, "disagree": 0}, "on_each_pair's_order": {"agree": 1, "disagree": 0}, "mean_difference": -0.121, "mean_absolute_difference_as_percent_of_the_mean_size": 7.7, "mean_absolute_difference_in_changes_between_members_as_percent_of_their_mean_size": 20.7}, "one-shot HSE06 against r²SCAN+rVV10": {"on_each_member's_sign": {"agree": 2, "disagree": 0}, "on_each_pair's_order": {"agree": 1, "disagree": 0}, "mean_difference": -0.381, "mean_absolute_difference_as_percent_of_the_mean_size": 24.2, "mean_absolute_difference_in_changes_between_members_as_percent_of_their_mean_size": 44.2}, "HSE06 against r²SCAN+rVV10": {"on_each_member's_sign": {"agree": 2, "disagree": 0}, "on_each_pair's_order": {"agree": 1, "disagree": 0}, "mean_difference": -0.393, "mean_absolute_difference_as_percent_of_the_mean_size": 25.0, "mean_absolute_difference_in_changes_between_members_as_percent_of_their_mean_size": 39.4}}}, {"quantity": "the film's energy over the compound's usual crystal, in meV per cation", "methods_and_checks": ["Single points, in VASP unless another code is named, on r²SCAN+rVV10 structures that the learned potential PET-MAD searched, at 0 K with static nuclei. One-shot HSE06 is HSE06's energy and levels on r²SCAN+rVV10's orbitals, without self-consistency. r²SCAN+rVV10's bare surface energies, as means over Wulff shapes, against 17 measured on oxides, nearly all by calorimetry on powders: 28% off on average (our mark is 25%), and 7 are too large in size; the changes between them are 79% off (mark 50%), and 37 of 49 go the right way. This missed our marks. The measurements disagree too: monoclinic ZrO2 has 3.45 J/m² by its heat of solution (Radha et al., 2009), and 1.93 by that of adsorbing water (Drazin and Castro, 2015). r²SCAN+rVV10's shifts of the outer atoms, against 18 from diffraction on TiO2, Al2O3, MgO and ZnO: 64% off on average (our mark is 40%), and 12 are too large in size; 16 of 18 have the right sign. This missed our marks. A search with twice the effort, from another seed, found a lower form, by over 0.02 J/m², in 0 of 40 bare films that keep their phase. The largest gain was 0.00 J/m², or 0% of their mean surface energy. The records give the forms so found, but a film with no such start may have missed as much."], "members": [{"member": "SnO2", "r²SCAN+rVV10": 795.7, "r²SCAN": 689.4, "PBEsol": 602.1, "LDA": 727.7, "one-shot HSE06": 637.1, "HSE06": 628.9}, {"member": "GeO2", "r²SCAN+rVV10": 580.8, "r²SCAN": 471.5, "PBEsol": 408.3, "LDA": 541.2, "one-shot HSE06": 412.1, "HSE06": 409.3}], "agreement": {"margin": 3.0, "all methods": {"on_each_member's_sign": {"agree": 2, "disagree": 0}, "on_each_pair's_order": {"agree": 1, "disagree": 0}}, "r²SCAN against r²SCAN+rVV10": {"on_each_member's_sign": {"agree": 2, "disagree": 0}, "on_each_pair's_order": {"agree": 1, "disagree": 0}, "mean_difference": -108.0, "mean_absolute_difference_as_percent_of_the_mean_size": 15.7, "mean_absolute_difference_in_changes_between_members_as_percent_of_their_mean_size": 1.4}, "PBEsol against r²SCAN+rVV10": {"on_each_member's_sign": {"agree": 2, "disagree": 0}, "on_each_pair's_order": {"agree": 1, "disagree": 0}, "mean_difference": -183.0, "mean_absolute_difference_as_percent_of_the_mean_size": 26.6, "mean_absolute_difference_in_changes_between_members_as_percent_of_their_mean_size": 9.8}, "LDA against r²SCAN+rVV10": {"on_each_member's_sign": {"agree": 2, "disagree": 0}, "on_each_pair's_order": {"agree": 1, "disagree": 0}, "mean_difference": -53.8, "mean_absolute_difference_as_percent_of_the_mean_size": 7.8, "mean_absolute_difference_in_changes_between_members_as_percent_of_their_mean_size": 13.2}, "one-shot HSE06 against r²SCAN+rVV10": {"on_each_member's_sign": {"agree": 2, "disagree": 0}, "on_each_pair's_order": {"agree": 1, "disagree": 0}, "mean_difference": -164.0, "mean_absolute_difference_as_percent_of_the_mean_size": 23.8, "mean_absolute_difference_in_changes_between_members_as_percent_of_their_mean_size": 4.7}, "HSE06 against r²SCAN+rVV10": {"on_each_member's_sign": {"agree": 2, "disagree": 0}, "on_each_pair's_order": {"agree": 1, "disagree": 0}, "mean_difference": -169.0, "mean_absolute_difference_as_percent_of_the_mean_size": 24.6, "mean_absolute_difference_in_changes_between_members_as_percent_of_their_mean_size": 2.2}}}, {"quantity": "the film's gap, in eV", "methods_and_checks": ["Single points, in VASP unless another code is named, on r²SCAN+rVV10 structures that the learned potential PET-MAD searched, at 0 K with static nuclei. One-shot HSE06 is HSE06's energy and levels on r²SCAN+rVV10's orbitals, without self-consistency. The crystals' ionisation energies in HSE06, one-shot or self-consistent, against 9 from photoemission on oxides and GaN: 7% off on average (our mark is 10%), and 3 are too large in size; the changes between them are 71% off (mark 50%), and 24 of 27 go the right way. This missed our marks. A search with twice the effort, from another seed, found a lower form, by over 0.02 J/m², in 0 of 40 bare films that keep their phase. The largest gain was 0.00 J/m², or 0% of their mean surface energy. The records give the forms so found, but a film with no such start may have missed as much. One-shot gaps are wider than self-consistent ones by 10% in TiO2, 32% in CeO2, and within 5% of them in our other compounds that had both."], "members": [{"member": "SnO2", "r²SCAN+rVV10": 2.2, "one-shot HSE06": 3.17, "HSE06": 3.15}, {"member": "GeO2", "r²SCAN+rVV10": 2.95, "one-shot HSE06": 4.16, "HSE06": 4.2}], "agreement": {"margin": 0.05, "all methods": {"on_each_member's_sign": {"agree": 2, "disagree": 0}, "on_each_pair's_order": {"agree": 1, "disagree": 0}}, "one-shot HSE06 against r²SCAN+rVV10": {"on_each_member's_sign": {"agree": 2, "disagree": 0}, "on_each_pair's_order": {"agree": 1, "disagree": 0}, "mean_difference": 1.09, "mean_absolute_difference_as_percent_of_the_mean_size": 42.3, "mean_absolute_difference_in_changes_between_members_as_percent_of_their_mean_size": 32.0}, "HSE06 against r²SCAN+rVV10": {"on_each_member's_sign": {"agree": 2, "disagree": 0}, "on_each_pair's_order": {"agree": 1, "disagree": 0}, "mean_difference": 1.1, "mean_absolute_difference_as_percent_of_the_mean_size": 42.7, "mean_absolute_difference_in_changes_between_members_as_percent_of_their_mean_size": 40.0}}}, {"quantity": "the crystal's ionisation energy through the film's faces, as their mean, in eV", "methods_and_checks": ["Single points, in VASP unless another code is named, on r²SCAN+rVV10 structures that the learned potential PET-MAD searched, at 0 K with static nuclei. One-shot HSE06 is HSE06's energy and levels on r²SCAN+rVV10's orbitals, without self-consistency. The crystals' ionisation energies in HSE06, one-shot or self-consistent, against 9 from photoemission on oxides and GaN: 7% off on average (our mark is 10%), and 3 are too large in size; the changes between them are 71% off (mark 50%), and 24 of 27 go the right way. This missed our marks. A search with twice the effort, from another seed, found a lower form, by over 0.02 J/m², in 0 of 40 bare films that keep their phase. The largest gain was 0.00 J/m², or 0% of their mean surface energy. The records give the forms so found, but a film with no such start may have missed as much. One-shot gaps are wider than self-consistent ones by 10% in TiO2, 32% in CeO2, and within 5% of them in our other compounds that had both."], "members": [{"member": "SnO2", "r²SCAN+rVV10": 8.33, "one-shot HSE06": 9.2, "HSE06": 9.23}, {"member": "GeO2", "r²SCAN+rVV10": 8.59, "one-shot HSE06": 9.48, "HSE06": 9.52}], "agreement": {"margin": 0.05, "all methods": {"on_each_member's_sign": {"agree": 2, "disagree": 0}, "on_each_pair's_order": {"agree": 1, "disagree": 0}}, "one-shot HSE06 against r²SCAN+rVV10": {"on_each_member's_sign": {"agree": 2, "disagree": 0}, "on_each_pair's_order": {"agree": 1, "disagree": 0}, "mean_difference": 0.88, "mean_absolute_difference_as_percent_of_the_mean_size": 10.4, "mean_absolute_difference_in_changes_between_members_as_percent_of_their_mean_size": 7.7}, "HSE06 against r²SCAN+rVV10": {"on_each_member's_sign": {"agree": 2, "disagree": 0}, "on_each_pair's_order": {"agree": 1, "disagree": 0}, "mean_difference": 0.915, "mean_absolute_difference_as_percent_of_the_mean_size": 10.8, "mean_absolute_difference_in_changes_between_members_as_percent_of_their_mean_size": 11.5}}}, {"quantity": "the mean surface stress, in N/m", "methods_and_checks": ["Single points, in VASP unless another code is named, on r²SCAN+rVV10 structures that the learned potential PET-MAD searched, at 0 K with static nuclei. One-shot HSE06 is HSE06's energy and levels on r²SCAN+rVV10's orbitals, without self-consistency. It hasn't been checked against measurements. A search with twice the effort, from another seed, found a lower form, by over 0.02 J/m², in 0 of 40 bare films that keep their phase. The largest gain was 0.00 J/m², or 0% of their mean surface energy. The records give the forms so found, but a film with no such start may have missed as much."], "members": [{"member": "SnO2", "r²SCAN+rVV10": 2.18}, {"member": "GeO2", "r²SCAN+rVV10": 2.61}]}]}